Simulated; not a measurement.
{"formula": "CeMgSi2", "space_group": "I4_1/amd", "property": "orbital make-up of the electronic states", "method": {"name": "r²SCAN, with Löwdin's projections of the states", "program": "our DFT code", "known_error": "In our tests on 61 crystals, our DFT code and VASP agreed within 0.05 eV on a centre and 1 point on a share nine times in ten, but another choice of orbitals often changes a share by 10 to 60% of itself, and typically moves a centre by 0.1 eV, or by 0.3 for an early metal's d and 0.7 for a metal's p."}, "notes": ["Our DFT code projects the states on free atoms' orbitals, made orthogonal by Löwdin's method, and our own script averages over energy, so counts and shares are approximate.", "A shell's centre is the mean energy of the middle 80% of its filled states, over all its element's atoms, and its marks are the means around their 10% and 90% points. Its count includes its share of the bonds, so a formally empty shell has one too.", "Energies are from the Fermi level, and states are counted down to −12 eV, or −17 for Ce 5d and Si 3p. A shell may have gaps between its marks, so its centre is a mean and needn't be a level. Weight in a distant band can pull a mark far out, and the centre too.", "Densities of states are of both spins, and are converged to about 5%, except beside narrow peaks and in dips. Those at the Fermi level are averaged over about 0.1 eV, so beside a steep edge they take in its tail.", "The rest of the states lies in shells that aren't named, such as most elements' outer s, or in no orbital, as between the atoms. Most metals' empty p shells aren't projected on, so their neighbours' counts and shares take in part of that weight.", "The d shell of Ce is wide enough to take in part of the neighbours' states, so its weight in the filled states and at the Fermi level can be too high.", "These states are calculated without spin–orbit coupling, which would split Ce 4f.", "The remaining notes are on the crystal's structure and ground state.", "r²SCAN leaves the 4f electron of trivalent Ce at the Fermi level, which can make an insulator a metal. A partly filled 4f shell has several states in r²SCAN, and a calculation can end in one that is up to 0.1 eV per atom above the lowest.", "r²SCAN can give a metal moments that are too large, or that the real one lacks, and can choose the wrong order."], "caution": "The crystal's structure or ground state is in some doubt; see the notes after the results.", "structure": {"origin_choice": 2, "cell": {"a": 4.259, "c": 36.88}, "sites": [["Ce", "8e", 0, 0.25, 0.2975], ["Mg", "8e", 0, 0.25, 0.125], ["Si", "8e", 0, 0.25, 0.7642], ["Si", "8e", 0, 0.25, 0.8269]], "relaxed_in": "r²SCAN", "starting_structure": "a calculated one from the Materials Project"}, "values": {"filled_shells": {"Ce 5d": {"electrons_per_atom": 2.4, "centre_eV": -2.53, "lower_mark_eV": -7.6, "upper_mark_eV": -0.6}, "Ce 4f": {"electrons_per_atom": 1.2, "centre_eV": -0.41, "lower_mark_eV": -1.6, "upper_mark_eV": -0.1}, "Si 3p": {"electrons_per_atom": 3.1, "centre_eV": -3.32, "lower_mark_eV": -7.2, "upper_mark_eV": -1.2}}, "states_at_the_fermi_level_per_eV_per_atom": 0.42, "mean_states_per_eV_per_atom_in_ranges_from_the_fermi_level": {"−1.5 to 0 eV": 0.51, "−0.3 to 0 eV": 0.69, "0 to 0.3 eV": 0.44, "0 to 1.5 eV": 1.71}, "shares_at_the_fermi_level_percent": {"Ce 4f": 50, "Ce 5d": 21, "Si 3p": 18, "the rest": 11}, "states_at_the_fermi_level_per_eV_per_atom_of_its_element": {"Ce 5d": 0.36, "Ce 4f": 0.83, "Si 3p": 0.15}}, "ground_state": {"method": "r²SCAN", "program": "our DFT code", "energy_above_hull_meV_per_atom": 0, "magnetic_order": "antiferromagnetic"}, "notes_on_the_results": {"notes": ["Within 1.5 eV of the Fermi level the density of states, per eV and atom and averaged over about 0.1 eV, is highest (3.93) at +1.45 eV. Within 1.5 eV of the Fermi level it is lowest (0.36) at −0.75 eV.", "The remaining notes are on the crystal's structure and ground state.", "In its magnetic order, a distortion shifts atoms by up to 0.02 Å, which is averaged out in the structure that is given."]}, "run_times": {"this_property": ["Our DFT code, r²SCAN single point with density of states (32 atoms, 405 k-points, 2,048-point k-mesh for the density of states, spin-polarised): 29 min on 16 vCPUs (AMD EPYC)."]}}